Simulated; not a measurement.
{"formula": "LiBa4Sb3O12", "space_group": "Im-3m", "property": "quasiparticle band gap", "method": {"name": "G₀W₀ from r²SCAN, without phonons or spin–orbit coupling, but for the values that name the coupling", "program": "dft", "known_error": "In our tests on 25 oxides such as SnO₂, CaO and LaAlO₃, G₀W₀ from r²SCAN missed 12 measured band gaps by 0.4 eV on average, either way, and lay 0.3 above 13 edges of absorption."}, "notes": ["Whether the gap is direct is left open, since the calculated cell is nearly 4 copies of a smaller one, whose bands it folds together.", "For the gap with spin–orbit coupling, each band edge is moved as the coupling moves it in r²SCAN.", "Excitons absorb light below this gap: by some tens of meV in a covalent semiconductor, by up to several tenths of an eV in an oxide, and by 1 to 4 eV where molecular ions or separate groups, such as NO₂⁻ or VO₄³⁻, hold them.", "The DFT code gives the quasiparticle levels, and our own scripts extrapolate them in plane waves and k-points and interpolate them onto a denser mesh of k-points."], "structure": {"cell": {"a": 8.239}, "sites": [["Li", "2a", 0, 0, 0], ["Ba", "8c", 0.25, 0.25, 0.25], ["Sb", "6b", 0, 0.5, 0.5], ["O", "12d", 0.25, 0, 0.5], ["O", "12e", 0.269, 0, 0]], "relaxed_in": "r²SCAN", "starting_structure": "a calculated one from the Materials Project"}, "values": {"band_gap_eV": 4.03, "gap_type": null, "least_direct_gap_eV": null, "numerical_error_eV": 0.06, "quasiparticle_weight_at_valence_top": 0.76, "quasiparticle_weight_at_conduction_bottom": 0.82, "gap_between_the_same_states_in_r²SCAN_eV": 2.48, "gap_between_the_same_states_with_bare_exchange_eV": 11.6, "band_gap_with_spin_orbit_eV": 4.03}, "ground_state": {"method": "r²SCAN", "program": "dft", "energy_above_hull_meV_per_atom": 0, "band_gap_eV": 2.48, "band_gap_with_spin_orbit_eV": 2.48, "magnetic_order": "none"}, "notes_on_the_results": {"notes": ["On 32 k-points, with the screening and the empty bands cut off at 100 eV, G₀W₀'s gap is an unconverged 3.82 eV. Extrapolating the mesh, from 8 and 32 points, changes that by −0.01 eV. Extrapolating the basis, by runs with harder PAW files and cutoffs of up to 260 eV on a coarser mesh, and by a remainder that is fitted to higher cutoffs in small cells, changes it by +0.21 eV. The numerical error is about ±0.06 eV, mostly from the basis.", "Spin–orbit coupling changes r²SCAN's gap by under 0.02 eV."]}, "run_times": {"this_property": ["G₀W₀@r²SCAN quasiparticle energies with their ground state, 4 runs (20 atoms): from 13 s (2 k-points, 715 bands, 100 eV screening cutoff) to 53 s (2 k-points, 1,435 bands, 165 eV screening cutoff) on 4 vCPUs (AMD EPYC), summing to 1.8 min.", "G₀W₀@r²SCAN quasiparticle energies with their ground state, 2 runs (20 atoms): 22 s (32 k-points, 715 bands, 100 eV screening cutoff) and 47 s (2 k-points, 2,751 bands, 260 eV screening cutoff) on 16 vCPUs (AMD EPYC).", "r²SCAN single point with band energies (20 atoms, 32 k-points, bands at 3 k-points): 10 s on 4 vCPUs (Intel Xeon).", "r²SCAN+SOC single point with band energies (20 atoms, 32 k-points, with a search for the band edges over many further k-points): 14 s on 16 vCPUs (AMD EPYC).", "Together these used 30 vCPU-minutes."]}}